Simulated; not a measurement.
{"formula": "Ba2ZnSi2O7", "space_group": "C2/c", "property": "the electronic and static permittivities, Born charges and optical vibrations at Γ", "method": {"name": "the dielectric response, starting from the crystal as relaxed in r²SCANh", "program": "our DFT code", "run_in": "r²SCANh", "as_run": ["Our DFT code calculated the response to a field and the vibrations at Γ by perturbation theory in r²SCANh, for the relaxed crystal. The force constants come from a coarser k-mesh than usual, and are corrected by the change that r²SCAN shows between the two."], "by_quantity": ["birefringence: r²SCANh, of the electrons alone, at long wavelengths; in size", "refractive index: r²SCANh, of the electrons alone, at long wavelengths"], "in_general": "Perturbation theory gives the electronic permittivity and, except in most magnets, the Born charges. Where it can't take the ground state's functional, another stands in. Harmonic vibrations give the ions' part. Against measurements, r²SCAN's electronic permittivity was typically 5% off (HSE06's 2%), at worst 31% high or 66% low, and the top frequency 3%. Across 120 crystals, r²SCAN's static permittivity was typically 4% off below 20, and 21% above. Our DFT code gives the electrons' response and force constants. A repeat uses VASP. Our own scripts take slopes where runs give only forces or Berry phases, impose symmetry and sum rules, find the modes, and apply Gonze and Lee's formulas."}, "notes": ["Our DFT code calculated the response to a field and the vibrations at Γ by perturbation theory in r²SCANh, for the relaxed crystal. The force constants come from a coarser k-mesh than usual, and are corrected by the change that r²SCAN shows between the two."], "values": {"electronic_permittivity": 2.9, "static_permittivity": 8.8, "refractive_index": 1.702, "birefringence": 0.023, "lowest_optical_vibration_at_Γ_in_cm⁻¹": 72, "highest_vibration_at_Γ_without_the_longitudinal_shift_in_cm⁻¹": 996, "highest_vibration_at_Γ_with_the_longitudinal_shift_in_cm⁻¹": 1065}, "structure": {"cell": {"a": 8.423, "b": 10.731, "c": 8.433, "beta": 111.06}, "sites": [["Ba", "8f", 0.2264, 0.0422, 0.474], ["Zn", "4e", 0, 0.7416, 0.25], ["Si", "8f", 0.114, 0.2818, 0.1371], ["O", "4e", 0, 0.3332, 0.25], ["O", "8f", 0.0286, 0.3522, 0.9556], ["O", "8f", 0.1093, 0.1327, 0.1322], ["O", "8f", 0.1991, 0.1574, 0.7653]], "relaxed_in": "r²SCANh", "starting_structure": "a measured one from the Crystallography Open Database"}, "notes_on_the_results": {"notes": ["Electronic permittivity ε∞, with the ions held: 2.89 along b, and from 2.86 to 2.94 in the plane of a and c, with a mean of 2.90. Well below the gap and above the vibrations, the mean gives a refractive index of 1.702, and the birefringence is 0.023.", "Born charges in e, as means over directions, with their range over an element's sites: Ba +2.65, Zn +2.04, Si +2.97, O −1.96 to −1.87.", "Static permittivity, with the ions free and the cell held: 7.36 along b, and from 9.45 to 9.60 in the plane of a and c, with a mean of 8.81. Of the 5.91 that the ions add to the mean, 1.19 comes from the vibration at 171 cm⁻¹ (kinetic energy 68% O and 20% Zn), 0.84 from that at 117 cm⁻¹ (43% Ba, 25% Zn, 21% O and 12% Si) and 0.69 from that at 190 cm⁻¹ (47% O, 22% Si, 18% Zn and 13% Ba). The lowest vibration that adds 0.1 or more is at 88 cm⁻¹ (91% Ba), and adds 0.11. The polar vibrations' mean frequency, weighted by what each adds and taken over inverse squares, is 160 cm⁻¹.", "Optical vibrations at Γ, without the longitudinal shift, run from 72 to 996 cm⁻¹, and number 69. The lowest one's kinetic energy is 45% O, 26% Zn and 19% Ba, and the highest one's 54% O and 46% Si. With the field that a long polar wave brings, the highest frequency in any direction is 1065 cm⁻¹."]}, "run_times": {"this_calculation": ["Our DFT code, r²SCANh DFPT Γ-point phonons with their ground state (24 atoms, 18 k-points): 28 min on 32 vCPUs (Intel Xeon).", "Our DFT code, r²SCAN DFPT Γ-point phonons with their ground state, 2 runs (24 atoms): 30 s (18 k-points) and 56 s (30 k-points) on 16 vCPUs (Intel Xeon).", "Our DFT code, r²SCANh single point (24 atoms, 8 k-points): 17 s on 16 vCPUs (AMD EPYC).", "Our DFT code, r²SCANh DFPT permittivity and Born charges with their ground state (24 atoms, 8 k-points): 3.5 min on 16 vCPUs (AMD EPYC).", "Together these used 16 vCPU-hours."]}}